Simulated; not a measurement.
{"formula": "Bi3NbO7", "space_group": "P-1", "property": "relaxed structure and formation energy", "method": {"name": "r²SCAN", "program": "dft", "known_error": "On oxides and halides in our tests, it missed measured formation enthalpies by 0.07 eV per atom and volumes by 1% on average. Its competing phases and elements may have used any of our builds. Put on one zero, their energies agreed within 0.13 meV per atom in nine of ten, but about one magnetic run in fifty ended in another state."}, "notes": ["A learned potential took the relaxation's first steps, and DFT finished it. No distortion of lower symmetry was looked for, except any that an order of spins or orbitals brings, so the crystal may be unstable against one.", "The values with spin–orbit coupling rest on a further run, with no atom moved. All the others leave it out. In our tests on four compounds of Pb, formation energies lay 0.12 eV per atom below measured enthalpies on average without the coupling, and 0.03 below with it.", "The hull is built from a list of measured and predicted phases of these elements, in the same method. Most of those were relaxed by a learned potential and then loosely by DFT, which in a few left the potential's cell as it was.", "In our tests the cohesive energies of 22 transition metals missed by 0.4 eV per atom on average, and a compound carries its elements' errors in proportion.", "Without spin–orbit coupling, which lowers free atoms of Tl, Pb, Bi and Po, the cohesive energy is too high.", "A label such as Bi1 counts that element's sites, in the structure's order.", "The formation energy is relative to rhombohedral Bi, bcc Nb and O₂ molecules.", "With spin–orbit coupling a gap in r²SCAN is usually too narrow, so it needn't be nearer the real one than the gap without."], "values": {"formation_energy_eV_per_atom": -1.846, "energy_above_hull_meV_per_atom": 0, "cohesive_energy_eV_per_atom": 4.86, "band_gap_eV": 2.77, "gap_is_direct": false, "least_direct_gap_eV": 3.01, "density_g_per_cm3": 8.43, "volume_Å3_per_atom": 14.9, "magnetic_order": "none", "formation_energy_with_spin_orbit_eV_per_atom": -1.72, "band_gap_with_spin_orbit_eV": 2.51, "least_direct_gap_with_spin_orbit_eV": 2.64, "dimensions_of_bonding": 3, "is_polar": false, "nearest_neighbours_Å": {"Nb–O": 1.95, "Bi–O": 2.14}, "neighbours": {"Bi1": "7 O (3 at 2.16 to 2.18 and 4 at 2.59 to 3.01 Å)", "Bi2": "6 O at 2.14 to 2.68 Å", "Bi3": "7 O at 2.16 to 2.81 Å", "Nb1 and Nb2": "6 O at 1.95 to 2.03 Å [NbO₆ octahedron, angles 86 to 94°]", "O1": "2 Nb at 2.02 and 2.03 Å (141° apart) and 2 Bi at 2.57 and 2.81 Å", "O2 and O5": "1 Nb at 1.98 to 1.99 Å and 2 Bi (1 at 2.16 and 1 at 2.54 to 2.60 Å)", "O3 and O4": "1 Nb at 1.95 to 2.00 Å and 3 Bi (1 at 2.16 to 2.18 and 2 at 2.68 to 3.01 Å)", "O6": "4 Bi at 2.18 to 2.59 Å", "O7": "4 Bi (3 at 2.14 to 2.30 and 1 at 2.68 Å)"}, "shortest_distances_of_other_pairs_Å": {"Bi–Bi": 3.55, "Bi–Nb": 3.65, "Nb–Nb": 3.82}, "lowest_mixture_of_other_formulas": [{"formula": "Bi4Nb2O11", "space_group": "P-1", "share_of_atoms": 0.773, "formation_energy_eV_per_atom": -2.01, "structure_is_by_analogy": true}, {"formula": "Bi2O3", "space_group": "P2_1/c", "share_of_atoms": 0.227, "formation_energy_eV_per_atom": -1.284, "structure_is_from": "the Materials Project"}], "energy_above_that_mixture_meV_per_atom": -2}, "structure": {"cell": {"a": 6.657, "b": 6.966, "c": 7.64, "alpha": 73.15, "beta": 88.9, "gamma": 75.6}, "sites": [["Bi", "2i", 0.2599, 0.4884, 0.3805], ["Bi", "2i", 0.2657, 0.5389, 0.8719], ["Bi", "2i", 0.4841, 0.0148, 0.7569], ["Nb", "1a", 0, 0, 0], ["Nb", "1b", 0, 0, 0.5], ["O", "2i", 0.0924, 0.9295, 0.7684], ["O", "2i", 0.1036, 0.6978, 0.1264], ["O", "2i", 0.0972, 0.697, 0.5278], ["O", "2i", 0.2752, 0.0392, 0.4337], ["O", "2i", 0.2753, 0.0501, 0.0331], ["O", "2i", 0.4736, 0.3819, 0.689], ["O", "2i", 0.4725, 0.3343, 0.1292]], "relaxed_in": "r²SCAN", "before_relaxation": {"source": "a guess, made by putting other elements into another crystal's structure, and relaxing or resizing it with learned potentials", "space_group": "P-1", "cell": {"a": 6.654, "b": 6.97, "c": 7.628, "alpha": 73.26, "beta": 88.95, "gamma": 76.06}, "sites": [["Bi", "2i", 0.2608, 0.4913, 0.3785], ["Bi", "2i", 0.2648, 0.535, 0.8721], ["Bi", "2i", 0.4838, 0.0125, 0.7562], ["Nb", "1a", 0, 0, 0], ["Nb", "1b", 0, 0, 0.5], ["O", "2i", 0.0885, 0.936, 0.7668], ["O", "2i", 0.1063, 0.6973, 0.1223], ["O", "2i", 0.1059, 0.6974, 0.5314], ["O", "2i", 0.2738, 0.0464, 0.4346], ["O", "2i", 0.2761, 0.0509, 0.0314], ["O", "2i", 0.4733, 0.3776, 0.689], ["O", "2i", 0.4737, 0.3356, 0.13]]}}, "notes_on_the_results": {"notes": ["Through its 7 O, Bi1 shares edges with 7 Bi and 1 Nb, and corners with 2 Bi and 2 Nb. Through its 6 O, Bi2 shares edges with 5 Bi and 2 Nb, and corners with 3 Bi (Bi–O–Bi 93 to 124°). Through its 7 O, Bi3 shares edges with 5 Bi and 2 Nb, and corners with 3 Bi and 2 Nb. Through its 6 O, Nb1 shares edges with 4 Bi, and corners with 4 Bi and 2 Nb (Nb–O–Nb 141°). Through its 6 O, Nb2 shares edges with 6 Bi, and corners with 4 Bi and 2 Nb (Nb–O–Nb 141°).", "Another structure of this formula, one from Alexandria in space group C222_1, lies 17 meV per atom above the crystal.", "The relaxed crystal is itself among the listed phases, one built by analogy with a form of Sm₃NbO₇.", "No moments survive from a start with parallel spins.", "The band gap is indirect, from the zone-boundary point k = (0.5, 0.5, 0) to a point near k = (0.29, 0.09, −0.41). The least direct gap lies at a point near k = (0.55, 0.4, 0.1). Here k is in the reciprocal axes of the conventional cell.", "Without spin–orbit coupling, a wide gap in r²SCAN of an oxide of Bi is typically within about 10% of the measured edge of absorption."]}, "run_times": {"relaxation_and_ground_state": ["The learned potential PET-MAD, first guess at the structure, which DFT may not use (22 atoms): 14 s on 4 vCPUs (AMD EPYC).", "r²SCAN single point, 2 runs (22 atoms): 8 s (36 k-points, spin-polarised) and 13 s (120 k-points) on 16 vCPUs (AMD EPYC).", "r²SCAN single point (22 atoms, 18 k-points): 10 s on 4 vCPUs (AMD EPYC).", "r²SCAN relaxation (22 atoms, 36 k-points, 9 steps): 15 s on 16 vCPUs (AMD EPYC).", "r²SCAN single point with band energies, 4 runs (22 atoms, 36 k-points): from 7 s (bands at 15 k-points) to 21 s (bands at 141 k-points) on 16 vCPUs (AMD EPYC), summing to 52 s.", "r²SCAN+SOC single point with band energies, 2 runs (22 atoms, 18 k-points): 17 s (with a search for the band edges over many further k-points) and 20 s (bands at 14 k-points) on 16 vCPUs (AMD EPYC).", "Together these used 35 vCPU-minutes."]}}